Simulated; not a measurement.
{"formula": "KVHBP2O9", "space_group": "P-1", "property": "band gap and magnetic moments under pressure", "method": {"name": "r²SCAN+U (U = 1 eV on V), from cells of slightly less and more volume with the shape and atoms relaxed, at 0 K", "program": "dft", "known_error": "In our tests of r²SCAN on nine mostly stiff crystals without moments, the gap's dE/d ln V was on average 1.0 eV from the measured one and its dE/dP 7 meV per GPa, though a soft crystal's error per GPa can be many times that, and those tests say nothing of a magnet's slopes."}, "notes": ["The remaining notes are on the crystal's structure and ground state.", "In our tests on oxides, the gap in r²SCAN with a U missed measured ones by 0.5 eV on average, and was about as often too wide as too narrow.", "r²SCAN+U can choose the wrong magnetic order, or give one to a crystal that really has none."], "caution": "The crystal's structure or ground state is in some doubt; see the notes after the results.", "values": {"gap_slope_with_pressure_meV_per_GPa": 15.9, "gap_slope_with_log_volume_eV": -1.03, "least_direct_gap_slope_with_log_volume_eV": -1.01, "log_moment_slope_with_log_volume": 0.03, "hydrostatic_bulk_modulus_GPa": 64.7}, "structure": {"cell": {"a": 5.177, "b": 8.057, "c": 8.396, "alpha": 87.08, "beta": 80.22, "gamma": 86.29}, "sites": [["K", "2i", 0.2205, 0.3246, 0.1098], ["V", "2i", 0.2344, 0.8025, 0.1925], ["H", "2i", 0.0302, 0.8376, 0.4939], ["B", "2i", 0.3761, 0.7365, 0.5533], ["P", "2i", 0.2836, 0.937, 0.8143], ["P", "2i", 0.3012, 0.4204, 0.6977], ["O", "2i", 0.0097, 0.9965, 0.7811], ["O", "2i", 0.0531, 0.3562, 0.7968], ["O", "2i", 0.2074, 0.8103, 0.4413], ["O", "2i", 0.2288, 0.6046, 0.6521], ["O", "2i", 0.2586, 0.8013, 0.9497], ["O", "2i", 0.3745, 0.3254, 0.5383], ["O", "2i", 0.4395, 0.0794, 0.8506], ["O", "2i", 0.445, 0.857, 0.6598], ["O", "2i", 0.4713, 0.5905, 0.2071]], "relaxed_in": "r²SCAN+U (U = 1 eV on V)", "starting_structure": "a measured one from the Crystallography Open Database"}, "ground_state": {"method": "r²SCAN+U", "program": "dft", "energy_above_hull_meV_per_atom": 0, "band_gap_eV": 1.56, "magnetic_order": "ferromagnetic", "kind_of_order_is_decided_in_this_method": false}, "notes_on_the_results": {"notes": ["With 2% less and more volume (steps of 0.02 in ln V), and the shape and atoms relaxed, in the same magnetic order, the pressure changes by +1.36 and −1.23 GPa, which is a bulk modulus of 64.7 GPa. Each 1% of volume changes a by 0.25%, b by 0.60% and c by 0.16%, and the angles too.", "The r²SCAN+U gap changes by +20 meV when squeezed and by −21 meV when stretched, so dE/d ln V is −1.03 eV and dE/dP is 15.9 meV per GPa.", "The least direct gap changes by +20 meV when squeezed and by −20 meV when stretched, so its dE/d ln V is −1.01 eV and its dE/dP is 15.6 meV per GPa.", "The integral of the spin density's size, which is 0.14 μB per atom, changes by −0.05% when squeezed and by +0.08% when stretched, so d ln m/d ln V is 0.03. The net moment doesn't change.", "The remaining notes are on the crystal's structure and ground state.", "The magnetic order is undecided, since the lowest states are too close to rank with confidence."]}, "run_times": {"this_property": ["r²SCAN+U relaxation in a fixed cell, 9 runs (30 atoms, 112 k-points, spin-polarised): from 58 s (3 steps) to 2.9 min (7 steps) on 16 vCPUs (AMD EPYC), summing to 18 min.", "r²SCAN+U single point with band energies, 3 runs (30 atoms, 112 k-points, bands at 67 k-points, spin-polarised): 46 to 60 s each on 16 vCPUs (AMD EPYC), summing to 2.6 min.", "Together these used 5.5 vCPU-hours."]}}